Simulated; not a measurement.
{"formula": "SrBPO5", "space_group": "P3_121", "property": "Pockels effect", "method": {"name": "r²SCAN perturbation theory for χ⁽²⁾, the Raman tensors, the Born charges and the vibrations at Γ, in a clamped cell at 0 K and at low optical frequency", "program": "The DFT code, with our own scripts for combining those by Veithen, Gonze and Ghosez's formula", "known_error": "In our tests on ten bulk crystals with gaps over 1.5 eV in r²SCAN, a main entry was typically 16% from the measured one and 0.6 to 1.3 times it, but three or four times off against films of AlN and GaN, and other entries were rougher."}, "notes": ["r is in Voigt's notation, with x along a and z along c. Symmetry gives the entries that aren't listed, and all change sign in the inverted crystal.", "Each largest value is over all polarisations of the light and directions of the field. The field's sense, which isn't given, is the one that makes r positive, and its parts' signs follow that.", "A field E changes the refractive index n by −n³rE/2.", "A direction in square brackets is a lattice vector's.", "The remaining notes are on the crystal's structure and ground state.", "The gap in r²SCAN is typically 20 to 30% too narrow, by our tests."], "values": {"largest_r_pm_per_V": 0.36, "largest_n3r_pm_per_V": 1.6, "largest_n3r_over_the_permittivity_along_the_field_pm_per_V": 0.21, "of_the_largest_r": {"light_polarised": "at θ = 52° from z and φ = −30° from x", "field": "along [110]", "electrons_part_pm_per_V": -0.04, "ions_part_pm_per_V": 0.39, "clamped_permittivity_along_the_field": 7.54, "vibrations_that_give_most": [{"frequency_cm-1": 158, "part_pm_per_V": 0.3, "kinetic_energy": "60% on O and 31% on Sr"}, {"frequency_cm-1": 86, "part_pm_per_V": 0.14, "kinetic_energy": "65% on O and 30% on Sr"}]}, "r_pm_per_V": {"r41": -0.28, "r11": 0.13}, "electrons_parts_pm_per_V": {"r41": 0.0, "r11": -0.06}, "ions_parts_pm_per_V": {"r41": -0.28, "r11": 0.19}, "refractive_indices_for_light_polarised": {"across c": 1.642, "along c": 1.661}}, "structure": {"cell": {"a": 6.864, "c": 6.823}, "sites": [["Sr", "3a", 0.3936, 0, "1/3"], ["B", "3a", 0.9013, 0, "1/3"], ["P", "3b", 0.4047, 0, "5/6"], ["O", "3b", 0.9557, 0, "5/6"], ["O", "6c", 0.1381, 0.5869, 0.3119], ["O", "6c", 0.1498, 0.3373, 0.0387]], "relaxed_in": "r²SCAN", "starting_structure": "a measured one from the Crystallography Open Database"}, "ground_state": {"method": "r²SCAN", "program": "dft", "energy_above_hull_meV_per_atom": 0, "magnetic_order": "none"}, "notes_on_the_results": {"notes": ["The electrons' response keeps r²SCAN's own gap, which is about 6.3 eV on its k-mesh, though a mesh can miss the band edges. The cell is clamped, as above its acoustic resonances, so the part that a piezoelectric strain adds is left out.", "The product n³r is largest for about the same light and field as r.", "The ratio of n³r to the clamped permittivity along the field is largest for about the same light and field as r."]}, "run_times": {"this_property": ["r²SCAN DFPT Raman tensors and χ⁽²⁾ with their ground state (24 atoms, 3×3×3 k-mesh, further k-points of its own for the field's response): 50 s on 16 vCPUs (AMD EPYC).", "r²SCAN DFPT Γ-point phonons, permittivity and Born charges with their ground state (24 atoms, 48 k-points, further k-points of its own for the field's response): 62 s on 16 vCPUs (AMD EPYC).", "Together these used 30 vCPU-minutes."]}}